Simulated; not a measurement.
{"material": "Im-3m Fe(110) on R-3c LaCuO₃(10-14)", "family": "joints between two conductors", "design": {"substrate": "LaCuO3", "film": "Fe", "fit": 1}, "method": "One abrupt interface between two stoichiometric slabs in vacuum, at 0 K, with the film strained to the substrate. Indices are on the axes of each space group's standard setting. Each crystal was relaxed beforehand in r²SCAN+rVV10 in VASP. The learned potential PET-MAD ranked its faces and endings, and with D3 chose the arrangement, and but for magnetic metals and some other magnets set the film's thinning and inner displacements and each slab's far face, which DFT holds as they are. r²SCAN+rVV10 in our DFT code (PAW, 480 eV, dipole correction) relaxed up to 6 Å on each side of the interface, and the same atoms of each slab alone, for up to three pairs of endings. The values are those of the pair with the highest work of separation less the cost of its two cuts, which is the potential's less what the bare slabs gain in DFT.", "check_against_measurements": {"summary": "The works were compared with published values for 30 pairs. The 6 pairs of solid elements, whose values rest on estimated surface energies, were 0.27 J/m² off (root mean square), but the 24 of a metal on a carbide, nitride or boride, mostly measured as liquid drops and then raised by 28% (the median by which the solid metals' calculated surface energies exceed their liquids' measured surface tensions), were 1.3 J/m² too high on average, and their differences hardly beat predicting none (1.15 against 1.26 J/m²). The work functions of 41 faces, nearly all of elements, were 0.31 eV off, and 0.11 eV too low on average. Works between other compounds, and the distance, are unchecked. About a fifth of the library was added after this comparison: most of its magnets, ordered alloys and semimetals, every crystal of over 24 atoms, and those with Pr, Nd or a noble gas.", "properties": {"work of separation": {"bar": "missed, with an error in a change of 1.18 J/m², against a bar of 0.45 and 1.44 for predicting no change", "least_change_taken_as_resolved": "1.45 J/m²"}, "contact potential": {"bar": "missed, with an error in a change of 0.41 eV, against a bar of 0.30 and 0.82 for predicting no change", "least_change_taken_as_resolved": "0.45 eV"}}}, "warnings": ["Nothing tests how far the two crystals would react in time, or whether this interface could be grown. Other faces, endings or oxygen contents can give very different values."], "caution": "Some of these results are doubtful; see the notes after them.", "substrate": {"formula": "LaCuO3", "space_group": "R-3c", "lattice_lengths_A": [5.47, 5.47, 13.144], "face": "(10-14)", "cells_in_the_ending": 1, "outer_planes_before_relaxing": "O₂, La₂Cu₂O₂ at 1.5 Å, O₄ at 2.8 Å (the cut goes through a plane of O₄, and leaves it partly filled, with O₂)", "on_the_relaxed_bare_face": "each element's outermost atom lies at a depth of 0.0 Å for O, 0.9 Å for Cu and 1.0 Å for La", "bare_work_function_eV": 5.96}, "film": {"formula": "Fe", "space_group": "Im-3m", "lattice_lengths_A": [2.855, 2.855, 2.855], "face": "(110)", "cells_in_the_ending": 1, "outer_planes_before_relaxing": "Fe, Fe at 2.0 Å", "note": "The lattice lengths are the unstrained crystal's, and the bare levels the strained film's.", "bare_work_function_eV": 5.18}, "fit": "8 cells of Fe(110) on 1 of LaCuO₃(10-14), with [001] along [1-210], in 42.0 Å² and 98 atoms; the film is strained by −4.2% and −4.8% in the plane and +5.0% along its normal", "values": {"work_of_separation_J_per_m2": 4.22, "shortest_distance_across_A": 1.88, "contact_potential_eV": -0.78}, "standard_errors": {"work_of_separation_J_per_m2": 0.07, "contact_potential_eV": 0.01}, "definitions": {"work_of_separation_J_per_m2": "The energy to part the interface into two relaxed slabs, with the film still strained.", "shortest_distance_across_A": "The shortest distance between an atom of the substrate and one of the film.", "contact_potential_eV": "The film's work function less the substrate's, on the bare faces that join.", "standard_errors": "Rough allowances for tied endings, a field in a slab, charge in r²SCAN's bands or a semimetal's gap on the k-mesh. They aren't statistical, and leave out the method's own error."}, "search": ["the learned potential PET-MAD, with D3's dispersion, relaxed 32 placings of 2 pairs of endings, and has a work of separation of 5.35 J/m² for this one", "LaCuO₃ ends, before relaxing and in one cell of its face, in O₂, La₂Cu₂O₂ at 1.5 Å, O₄ at 2.8 Å (the cut goes through a plane of O₄, and leaves it partly filled, with O₂)", "the potential has no spin, and was given Cr in place of Fe", "in the search, ferromagnetic Fe kept its bulk's structure throughout"], "other_endings": ["in the same DFT with LaCuO₃ ending in O₂, La₂Cu₂O₂ at 1.2 Å, O₄ at 2.6 Å (the cut goes through a plane of O₄, and leaves it partly filled, with O₂), which ranks 0.02 J/m² behind: contact potential −0.76 eV and work of separation 4.09 J/m², with a bare work function of 5.94 eV for LaCuO₃ and Fe–O nearest across (its joined cell's furthest atom, of O, moved 2.36 Å; less sure, for a rearranged joined cell and the start of a reaction or of mixing)", "another pair of endings ties with the first, in this ranking or in the potential's alone, so its values could have come first"], "bonding": "shortest distance across 1.88 Å (Fe–O, the film's atom first); contacts within 1.17 times their covalent radii and 0.7 Å of both atoms' shortest: Fe–O 14.3 per nm² at 1.88–1.91 Å", "structure": {"cell_A": [[5.47, 0.0, 0.0], [0.0, 7.687, 0.0], [0.0, 0.0, 38.4]], "symbols": "O O La La Cu Cu O O O O O O La La Cu Cu O O O O O O La La Cu Cu O O O O O O La La Cu Cu O O O O O O La La Cu Cu O O O O Fe Fe Fe Fe Fe Fe Fe Fe Fe Fe Fe Fe Fe Fe Fe Fe Fe Fe Fe Fe Fe Fe Fe Fe Fe Fe Fe Fe Fe Fe Fe Fe Fe Fe Fe Fe Fe Fe Fe Fe Fe Fe Fe Fe Fe Fe Fe Fe", "substrate_atoms": 50, "positions_from_the_learned_potential_A": [[4.43, 3.68, 6.61], [4.43, 7.63, 6.65], [5.31, 5.65, 7.65], [5.38, 1.81, 7.71], [2.83, 3.72, 7.59], [2.81, 7.59, 7.59], [2.88, 5.66, 7.71], [2.45, 1.82, 7.65], [1.28, 7.43, 8.7], [4.1, 3.58, 9.15], [1.38, 3.9, 8.82], [4.01, 0.06, 9.24], [2.73, 1.82, 10.34], [2.7, 5.65, 10.27], [0.02, 7.6, 10.34], [0.0, 3.75, 10.37], [0.28, 1.84, 10.37], [5.24, 5.68, 10.31], [4.01, 3.59, 11.65], [1.5, 7.4, 11.52], [4.23, 0.11, 11.81], [1.24, 3.95, 11.81], [0.0, 5.72, 13.03], [0.0, 1.87, 13.03], [2.73, 3.79, 13.03], [2.73, 7.64, 13.03], [2.99, 5.72, 13.03], [2.48, 1.87, 13.03], [1.31, 7.47, 14.34], [4.15, 3.63, 14.38], [1.5, 3.97, 14.51], [3.98, 0.12, 14.52], [2.71, 1.94, 15.58], [2.74, 5.78, 15.58], [5.45, 7.64, 15.78], [0.01, 3.79, 15.78], [0.22, 1.87, 15.74], [5.23, 5.71, 15.73], [3.98, 3.66, 17.35], [1.44, 7.51, 17.33], [4.06, 0.0, 17.41], [1.37, 3.85, 17.39], [0.06, 5.72, 18.11], [5.38, 1.87, 18.11], [2.7, 3.71, 18.86], [2.72, 7.55, 18.86], [3.96, 5.69, 19.96], [1.47, 1.85, 19.96], [5.43, 3.77, 19.95], [0.0, 7.61, 19.95], [2.71, 7.09, 31.79], [1.35, 7.09, 29.67], [2.71, 7.09, 27.55], [1.35, 7.09, 25.43], [2.71, 7.09, 23.32], [1.35, 7.09, 21.2], [2.71, 3.25, 31.79], [1.35, 3.25, 29.67], [2.71, 3.25, 27.55], [1.35, 3.25, 25.43], [2.71, 3.25, 23.32], [1.35, 3.25, 21.2], [4.08, 1.33, 31.79], [2.71, 1.33, 29.67], [4.08, 1.33, 27.55], [2.71, 1.33, 25.43], [4.08, 1.33, 23.32], [2.71, 1.33, 21.2], [5.45, 7.09, 31.79], [4.08, 7.09, 29.67], [5.45, 7.09, 27.55], [4.08, 7.09, 25.43], [5.45, 7.09, 23.32], [4.08, 7.09, 21.2], [4.08, 5.17, 31.79], [2.71, 5.17, 29.67], [4.08, 5.17, 27.55], [2.71, 5.17, 25.43], [4.08, 5.17, 23.32], [2.71, 5.17, 21.2], [5.45, 3.25, 31.79], [4.08, 3.25, 29.67], [5.45, 3.25, 27.55], [4.08, 3.25, 25.43], [5.45, 3.25, 23.32], [4.08, 3.25, 21.2], [1.35, 1.33, 31.79], [5.45, 1.33, 29.67], [1.35, 1.33, 27.55], [5.45, 1.33, 25.43], [1.35, 1.33, 23.32], [5.45, 1.33, 21.2], [1.35, 5.17, 31.79], [5.45, 5.17, 29.67], [1.35, 5.17, 27.55], [5.45, 5.17, 25.43], [1.35, 5.17, 23.32], [5.45, 5.17, 21.2]], "relaxed_positions_A": [[4.43, 3.68, 6.61], [4.43, 7.63, 6.65], [5.31, 5.65, 7.65], [5.38, 1.81, 7.71], [2.83, 3.72, 7.59], [2.81, 7.59, 7.59], [2.88, 5.66, 7.71], [2.45, 1.82, 7.65], [1.28, 7.43, 8.7], [4.1, 3.58, 9.15], [1.38, 3.9, 8.82], [4.01, 0.06, 9.24], [2.73, 1.82, 10.34], [2.7, 5.65, 10.27], [0.02, 7.6, 10.34], [0.0, 3.75, 10.37], [0.28, 1.84, 10.37], [5.24, 5.68, 10.31], [4.01, 3.59, 11.65], [1.5, 7.4, 11.52], [4.23, 0.11, 11.81], [1.24, 3.95, 11.81], [0.0, 5.72, 13.03], [0.0, 1.87, 13.03], [2.73, 3.79, 13.03], [2.73, 7.64, 13.03], [2.99, 5.72, 13.03], [2.48, 1.87, 13.03], [1.27, 7.43, 14.32], [4.16, 3.59, 14.35], [1.46, 4.02, 14.51], [3.98, 0.17, 14.51], [2.78, 1.95, 15.68], [2.68, 5.79, 15.66], [5.45, 7.65, 15.76], [0.01, 3.81, 15.77], [0.3, 1.89, 15.75], [5.16, 5.73, 15.75], [4.08, 3.62, 17.17], [1.41, 7.46, 17.17], [4.13, 0.15, 17.24], [1.35, 3.98, 17.25], [-0.04, 5.75, 18.17], [5.52, 1.9, 18.17], [2.73, 3.8, 18.82], [2.74, 7.64, 18.82], [2.93, 5.72, 18.95], [2.54, 1.88, 18.94], [5.47, 3.84, 19.92], [0.01, 7.67, 19.92], [2.74, 7.59, 31.66], [1.37, 7.59, 29.54], [2.74, 7.59, 27.42], [1.38, 7.59, 25.35], [2.74, 7.6, 23.25], [1.4, 7.61, 21.21], [2.74, 3.75, 31.66], [1.37, 3.75, 29.54], [2.74, 3.75, 27.42], [1.38, 3.75, 25.35], [2.74, 3.76, 23.25], [1.4, 3.78, 21.21], [4.11, 1.82, 31.66], [2.74, 1.82, 29.54], [4.11, 1.82, 27.42], [2.74, 1.83, 25.34], [4.08, 1.84, 23.26], [2.73, 1.85, 20.81], [5.48, 7.59, 31.66], [4.11, 7.59, 29.54], [5.48, 7.59, 27.42], [4.1, 7.59, 25.35], [5.48, 7.6, 23.31], [4.08, 7.62, 21.21], [4.11, 5.67, 31.66], [2.74, 5.67, 29.54], [4.11, 5.67, 27.42], [2.74, 5.67, 25.34], [4.09, 5.68, 23.25], [2.75, 5.69, 20.82], [5.48, 3.75, 31.66], [4.11, 3.75, 29.54], [5.48, 3.75, 27.42], [4.1, 3.75, 25.35], [5.48, 3.76, 23.31], [4.08, 3.76, 21.21], [1.37, 1.82, 31.66], [5.48, 1.82, 29.54], [1.37, 1.82, 27.42], [5.48, 1.83, 25.35], [1.4, 1.83, 23.25], [5.47, 1.85, 21.32], [1.37, 5.67, 31.66], [5.48, 5.67, 29.54], [1.37, 5.67, 27.42], [5.48, 5.67, 25.35], [1.4, 5.68, 23.26], [5.48, 5.69, 21.32]], "largest_force_eV_per_A": 0.06}, "notes_on_the_results": {"warnings": ["The joined cell has rearranged, moving an atom of O in LaCuO₃ by 1.5 Å, and another search could end elsewhere.", "The crystals have begun to react or mix, and the values include that. These atoms have lost at least half of their shortest bonds to their own crystal, and are bonded to the other: 2 O of LaCuO₃ (from Cu to Fe).", "Alone, the slab of LaCuO₃ has rearranged, moving an atom of O by 2.6 Å. Its bare levels are that slab's, and the work is measured against it."]}, "run_times": ["structure search with the learned potential PET-MAD and D3 (98 atoms): 282 s on 16 vCPUs (AMD EPYC).", "r²SCAN+rVV10 relaxation of a slab in our DFT code, 7 runs (48 to 98 atoms): 50 to 3,673 s each on 16 vCPUs (AMD EPYC).", "r²SCAN+rVV10 single point of a slab in our DFT code, 5 runs (48 to 98 atoms): 41 to 1,145 s each on 16 vCPUs (AMD EPYC)."]}